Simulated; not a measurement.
{"material": "amorphous Sb₁₈In₁₂Ge₁₁Te₅₉", "family": "selector and phase-change alloys", "design": {"base": "Te", "second": "Sb", "second_percent": 18, "third": "Ge", "third_percent": 11, "fourth": "In", "fourth_percent": 12}, "nominal_atomic_percent": {"Ge": 11.0, "In": 12.0, "Sb": 18.0, "Te": 59.0}, "method": "One cell of this glass, which learned potentials quenched from the melt and DFT then relaxed. One cell's values scatter about the glass's. The melts were cooled under a load, which was chosen to bring six trial glasses near their measured densities. So fast a quench leaves more disorder than a real glass has, and the composition may really crystallise or unmix. VASP then calculated the cells in r²SCAN+rVV10 at one k-point, without spin. A cell counts as relaxed if no force is over 0.15 eV/Å. A learned potential proposes how the ions follow a strain or a field, and directions in which it slides are pinned. That can leave one cell's modulus a fifth too high. The moduli are Voigt's averages, an upper bound. Neighbours are counted within 0.4 Å of the sum of their covalent radii but not across four-membered rings, and their means are over the atoms. The mean bond length averages each kind of bond's median. The formation energy is from the elements' crystals and molecules, whose runs had their own cutoff and k-meshes, with no correction. The electrons' responses are plain r²SCAN's. The spectrum is of independent electrons on a finer mesh, with the empty bands raised by HSE06's shift. Tauc's line is fitted where α is 100,000 to 400,000 per cm. The index is at 1550 nm, from that spectrum alone. The index leaves out the defects' absorption, below the Tauc gap or under 0.25 eV in r²SCAN. A nearly gapless cell's index can be a fifth from the others'.", "check_against_measurements": {"summary": "Against measurements on chalcogenide films and glasses, this method's mean error, and its root-mean-square error in a change, were: density 3% low and 4% (32 cases, and 1 with no value); Young's modulus 14% low and 20% (32 cases); index 7% high and 11% (18 cases); dielectric constant κ 4% high and 24% (8 cases, and 2 with no value); Tauc gap 22% low and 29% (27 cases). Over amorphous materials of all sorts, they were 1% high and 2% for 50 bond lengths, and 1% high and 13% for 53 coordination numbers. Between like materials the Tauc gap did no better than predicting no change. There were too few cases to judge dielectric constant κ. No formation energy or thermal conductivity was compared.", "properties": {"density": {"bar": "met", "least_change_taken_as_resolved": "10%"}, "Young's modulus": {"bar": "missed, with an error in a change of 20%, against a bar of 13% and 44% for predicting no change", "least_change_taken_as_resolved": "22%"}, "refractive index": {"bar": "missed, with an error in a change of 11%, against a bar of 3.5% and 22% for predicting no change", "least_change_taken_as_resolved": "13%"}, "mean bond length": {"bar": "missed, with an error in a change of 2.7% among films, against a bar of 2% and 22% for predicting no change", "least_change_taken_as_resolved": "4%"}, "mean coordination number": {"bar": "missed, with an error in a change of 13% (15% among films), against a bar of 10% and 69% for predicting no change", "least_change_taken_as_resolved": "17%"}}, "failed": {"Tauc gap, between like materials": "an error in a change of 29%, against a bar of 9% and 24% for predicting no change"}}, "atoms_in_the_cell": {"Ge": 11, "In": 12, "Sb": 18, "Te": 59}, "density_g_per_cm3": 5.743, "youngs_modulus_gpa": 24.093, "mean_coordination": 3.0, "mean_bond_length_angstrom": 2.844, "formation_energy_ev_per_atom": -0.075, "static_dielectric_constant": 34.158, "refractive_index": 4.597, "tauc_gap_ev": 0.641, "bulk_modulus_gpa": 18.982, "shear_modulus_gpa": 9.349, "electronic_dielectric_constant": 16.171, "hse06_gap_between_levels_at_gamma_ev": 0.791, "failures": [], "structure_from_the_learned_potential": {"cubic_cell_side_angstrom": 14.948, "positions_angstrom": {"Ge": [[11.23, 6.508, 12.166], [2.634, 12.429, 13.393], [11.874, 5.576, 5.063], [0.247, 13.804, 8.66], [3.598, 3.021, 0.042], [4.259, 2.324, 2.418], [11.936, 4.698, 0.607], [0.423, 8.042, 12.518], [6.156, 6.5, 4.922], [9.016, 6.91, 6.695], [6.922, 12.161, 8.688]], "In": [[5.886, 0.718, 8.517], [14.204, 1.987, 2.614], [1.287, 5.607, 9.895], [9.616, 14.157, 10.306], [10.193, 2.139, 3.156], [2.552, 9.033, 11.281], [1.557, 13.942, 3.202], [5.032, 9.862, 14.763], [2.632, 2.285, 10.492], [3.017, 7.398, 3.252], [6.762, 1.666, 12.766], [5.034, 13.728, 0.792]], "Sb": [[10.864, 10.03, 5.856], [11.459, 10.42, 1.477], [8.698, 5.555, 12.801], [12.381, 13.498, 4.123], [13.46, 2.128, 10.503], [2.409, 14.542, 7.175], [13.529, 3.226, 6.963], [10.683, 1.581, 13.831], [9.311, 13.809, 6.441], [14.117, 9.51, 8.601], [7.263, 2.797, 5.452], [0.173, 12.324, 12.349], [3.169, 8.84, 7.041], [9.057, 14.094, 14.675], [14.926, 6.024, 14.282], [4.612, 6.159, 12.673], [14.781, 10.064, 4.367], [9.085, 10.253, 13.299]], "Te": [[5.65, 8.219, 2.84], [9.985, 12.036, 3.243], [5.415, 2.734, 10.517], [9.803, 11.85, 8.725], [3.81, 14.741, 13.421], [8.067, 0.476, 3.965], [5.856, 4.402, 14.473], [7.518, 6.524, 10.416], [2.79, 11.59, 0.92], [11.967, 14.897, 11.696], [0.995, 0.065, 10.929], [10.851, 3.086, 5.706], [1.079, 0.752, 0.816], [13.41, 4.732, 2.781], [0.675, 8.361, 2.206], [3.091, 7.668, 14.533], [8.725, 1.038, 8.289], [11.944, 4.161, 9.105], [3.555, 6.259, 5.807], [4.129, 10.348, 4.434], [7.917, 4.996, 8.068], [7.361, 8.899, 6.189], [0.403, 7.859, 6.677], [14.151, 14.217, 14.333], [1.912, 4.32, 12.413], [4.208, 13.511, 9.124], [7.595, 13.791, 12.219], [13.362, 3.527, 13.705], [6.947, 11.703, 0.872], [14.199, 12.157, 2.391], [4.751, 2.151, 6.417], [13.144, 0.623, 8.088], [9.508, 3.849, 0.955], [10.718, 8.978, 11.417], [6.192, 9.583, 8.599], [14.27, 9.997, 13.804], [2.085, 3.203, 3.684], [14.838, 0.563, 4.984], [6.916, 1.185, 0.554], [3.623, 7.123, 9.524], [12.358, 8.625, 3.843], [11.204, 12.197, 13.891], [6.815, 12.715, 6.075], [4.441, 10.959, 12.093], [2.415, 5.017, 1.572], [13.937, 7.159, 10.443], [11.243, 7.763, 7.707], [9.205, 2.848, 11.727], [6.162, 4.073, 3.208], [12.203, 7.173, 14.665], [9.229, 8.791, 0.771], [6.823, 8.048, 13.173], [1.504, 3.457, 8.141], [13.067, 11.713, 6.542], [9.398, 6.356, 4.166], [11.896, 0.435, 1.781], [1.466, 10.94, 9.395], [2.056, 12.197, 5.561], [4.373, 14.78, 3.36]]}}, "structure_relaxed_by_dft": {"cubic_cell_side_angstrom": 15.095, "positions_angstrom": {"Ge": [[11.349, 6.516, 12.337], [2.544, 12.632, 13.496], [11.974, 5.528, 5.186], [0.333, 13.934, 8.729], [3.584, 3.002, 15.082], [4.298, 2.239, 2.377], [12.067, 4.801, 0.663], [0.413, 8.131, 12.626], [6.267, 6.571, 4.872], [9.134, 6.922, 6.767], [7.098, 12.214, 8.877]], "In": [[5.938, 0.662, 8.52], [14.27, 1.965, 2.6], [1.38, 5.704, 10.028], [9.685, 14.363, 10.48], [10.263, 2.118, 3.192], [2.606, 9.085, 11.448], [1.534, 14.088, 3.137], [5.057, 10.03, 14.806], [2.67, 2.371, 10.583], [3.063, 7.417, 3.177], [6.775, 1.874, 12.951], [5.048, 13.789, 0.807]], "Sb": [[10.962, 10.083, 5.898], [11.543, 10.533, 1.49], [8.784, 5.654, 12.988], [12.519, 13.649, 4.223], [13.676, 2.102, 10.594], [2.482, 14.619, 7.161], [13.66, 3.36, 7.075], [10.853, 1.65, 13.981], [9.489, 13.992, 6.567], [14.268, 9.488, 8.662], [7.318, 2.875, 5.471], [0.07, 12.458, 12.393], [3.246, 8.901, 6.997], [9.177, 14.392, 14.826], [14.982, 6.274, 14.598], [4.716, 6.224, 12.765], [14.866, 10.15, 4.399], [9.13, 10.305, 13.525]], "Te": [[5.692, 8.374, 2.882], [10.125, 12.108, 3.338], [5.478, 2.709, 10.517], [9.957, 12.065, 8.875], [3.821, 14.926, 13.611], [8.122, 0.49, 4.062], [5.902, 4.382, 14.527], [7.711, 6.616, 10.504], [2.713, 11.706, 0.844], [12.077, 0.005, 11.828], [1.13, 0.055, 10.983], [10.994, 2.994, 5.764], [1.005, 0.788, 0.719], [13.543, 4.77, 2.869], [0.683, 8.449, 2.19], [3.24, 7.785, 14.635], [8.799, 1.045, 8.399], [12.104, 4.167, 9.263], [3.661, 6.301, 5.799], [4.031, 10.455, 4.437], [7.91, 5.07, 8.126], [7.454, 8.919, 6.253], [0.507, 7.954, 6.686], [14.229, 14.218, 14.533], [1.932, 4.349, 12.519], [4.294, 13.558, 9.072], [7.649, 14.049, 12.401], [13.617, 3.771, 13.883], [6.96, 11.756, 0.911], [14.275, 12.295, 2.436], [4.818, 2.099, 6.404], [13.436, 0.692, 8.139], [9.64, 3.879, 1.009], [10.847, 9.058, 11.676], [6.472, 9.59, 8.74], [14.471, 10.145, 13.914], [2.047, 3.155, 3.599], [14.972, 0.576, 4.976], [6.9, 1.168, 0.617], [3.711, 7.229, 9.616], [12.441, 8.654, 3.889], [11.23, 12.305, 14.086], [6.989, 12.855, 6.256], [4.381, 11.18, 12.194], [2.464, 5.009, 1.555], [14.091, 7.193, 10.529], [11.285, 7.878, 7.869], [9.305, 2.94, 11.94], [6.122, 4.078, 3.226], [12.245, 7.308, 14.859], [9.296, 8.856, 0.865], [6.82, 8.269, 13.02], [1.508, 3.561, 8.232], [13.196, 11.738, 6.571], [9.521, 6.328, 4.221], [11.942, 0.363, 1.832], [1.356, 10.967, 9.625], [1.965, 12.292, 5.566], [4.376, 14.83, 3.386]]}}, "run_times": ["melt and quench on a learned NEP in LAMMPS, and an anneal on PET-MAD-S 1.6, 6 runs (100 atoms): 1,054 to 1,991 s each on 4 vCPUs (AMD EPYC).", "r²SCAN+rVV10 relaxation in VASP, 6 runs (100 atoms): 465 to 1,990 s each on 16 vCPUs (AMD EPYC).", "r²SCAN response to a field in VASP, 3 runs (100 atoms): 2,291 to 4,018 s each on 16 vCPUs (AMD EPYC, Intel Xeon).", "r²SCAN+rVV10 force constants in VASP, 3 runs (100 atoms): 695 to 1,194 s each on 16 vCPUs (AMD EPYC).", "r²SCAN+rVV10 elastic constants in VASP, 6 runs (100 atoms): 929 to 2,930 s each on 16 vCPUs (AMD EPYC, Intel Xeon).", "HSE06 levels in VASP, 4 runs (100 atoms): 191 to 269 s each on 16 vCPUs (AMD EPYC, Intel Xeon).", "r²SCAN optical spectrum in VASP, 4 runs (100 atoms): 419 to 938 s each on 16 vCPUs (AMD EPYC, Intel Xeon).", "r²SCAN response to a field in VASP, with no result: 62 s on 16 vCPUs (Intel Xeon)."]}